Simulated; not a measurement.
{"series": "Defects on Sb's site in AlSb, at a charge of −2, as scatterers of heat", "what_changes": "the guest", "about": "These values are gathered from the members' own records, and the series may have further members that aren't given here. A pair of members is compared in the methods that have both. The methods disagree on it if two put it in opposite orders, each by more than any stated margin, and it's otherwise too close to tell if one is within that margin. Signs are counted likewise. A percentage is null where the mean size is within the margin. Agreement between methods doesn't show that they're right.", "quantities": [{"quantity": "the thermal resistivity that 1e20 defects per cm³ add at 300 K, in m K/kW", "methods_and_checks": ["Each value is from VASP's force constants in that method, our T-matrix for one defect, and phono3py's Boltzmann equation, with our own sum over the three lowest branches. HSE06 and PBEsol take part of their force constants from r²SCAN, so the three aren't independent. Scattering by free carriers is left out, and for dopants that give them the measured added resistivity is typically four times r²SCAN's. For other impurities r²SCAN's is typically off by a factor of 1.6, either way. Both missed our pass mark of 1.5. Defects nearly always lower the conductivity, so the tally of signs says little here."]}, {"quantity": "the fall in the conductivity, as a mean over directions, at 300 K with 1e20 defects per cm³, in per cent", "methods_and_checks": ["Each value is from VASP's force constants in that method, our T-matrix for one defect, and phono3py's Boltzmann equation, with our own sum over the three lowest branches. HSE06 and PBEsol take part of their force constants from r²SCAN, so the three aren't independent. Scattering by free carriers is left out, and for dopants that give them the measured added resistivity is typically four times r²SCAN's. For other impurities r²SCAN's is typically off by a factor of 1.6, either way. Both missed our pass mark of 1.5. Defects nearly always lower the conductivity, so the tally of signs says little here."]}, {"quantity": "the guest's mean stiffness against being moved alone, as a change in per cent from that of the atom that it replaces", "methods_and_checks": ["Each value is from VASP's force constants in that method, our T-matrix for one defect, and phono3py's Boltzmann equation, with our own sum over the three lowest branches. HSE06 and PBEsol take part of their force constants from r²SCAN, so the three aren't independent. Scattering by free carriers is left out, and for dopants that give them the measured added resistivity is typically four times r²SCAN's. For other impurities r²SCAN's is typically off by a factor of 1.6, either way. Both missed our pass mark of 1.5."]}]}